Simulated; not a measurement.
{"material": "amorphous SiO₂/largely crystalline HfO₂ with an oxide layer of 75% Tb and 25% Ca", "family": "dipole layers between amorphous silica and largely crystalline hafnia", "design": {"dopant": "Tb", "codopant": "Ca", "share": 25}, "added_cations_1e14_per_cm2": {"Ca": 1.81, "Tb": 5.44}, "method": "Learned potentials made this structure. NEP89 quenched the two films, and PET-MAD relaxed them, and then, with every mass set to 25 u, melted the middle of the stack at 5000 K, held it at 3200 K for 4.5 ps, cooled it to 1400 K in 9 ps and then to 100 K, and relaxed it. r²SCAN in our DFT code at 500 eV (PAW, Γ point, dipole correction) then relaxed it for up to 12 steps, towards 0.12 eV/Å. Atoms tagged 0 stayed where the potentials put them, and those tagged 2 moved as one body. The undoped stacks' and crystalline oxides' values were calculated beforehand in our DFT code, with the same PAW files. A threshold shift is the vacuum step of a blank, which is the same stack with a layer of HfO₂, less this stack's. The learned potential is poor for open 4f shells, so it melted Y in place of Tb, and only the DFT relaxation tells the two apart. There Tb is trivalent, with its 4f electrons held in the core, so their levels are left out of the gap.", "check_against_measurements": "This method missed its check: for six elements, differences between mean shifts were 0.32 V off, where 0.25 was allowed and predicting no change gives 0.44. That supports a large change's direction, and not its size. The other quantities are unchecked. No measured shift was compared for Ca. No measured shift was compared for Tb.", "limits": "There is no silicon channel, gate metal or fixed charge, and the layer was put at the interface by hand. The potentials have no explicit long-range electrostatics. PET-MAD's energies favour large dipoles more than r²SCAN's do, so it probably exaggerates differences between layers. The slab's free faces can set its gap. The melt's height is fixed by an assumed volume for each oxide, which the added thickness mostly repeats.", "note": "This is one small glass. Its step scatters from glass to glass by 0.6 to 1.2 V, depending on the layer, so only the mean of many is a prediction. A state's shares are as our DFT code divides it among the atoms, and another division would give other shares.", "caution": "Some of these results are doubtful; see the notes after them.", "zero_of_the_shifts": "The blank only adds HfO₂ to HfO₂, which should shift nothing, yet its vacuum step lies 0.26 ± 0.05 V from that of the stack with no layer, for an unknown cause. So the zero of these shifts is unsure by about that much, and those from the blank were mostly more negative than the measured ones.", "threshold_shift_of_all_cells_V": {"mean": -0.544, "standard_error": 0.074, "cells": 127, "mean_from_the_stack_with_no_layer": -0.282}, "r2SCAN": {"vacuum_step_hafnia_less_silica_eV": 0.0, "slab_gap_eV": 3.613, "highest_filled_state_shares": {"O": 0.95, "Si": 0.0, "Hf": 0.03, "Tb": 0.01, "Ca": 0.01}, "lowest_empty_state_shares": {"O": 0.6, "Si": 0.08, "Hf": 0.02, "Tb": 0.27, "Ca": 0.02}, "threshold_shift_V": -1.383, "largest_force_left_eV_per_angstrom": 0.078, "dopants": {"Ca": {"effective_coordination_number": 4.05, "oxygen_bond_angstrom": 2.265, "share_of_its_oxygens_on_Si": 0.25, "share_of_its_oxygens_on_Hf": 0.75}, "Tb": {"effective_coordination_number": 5.15, "oxygen_bond_angstrom": 2.243, "share_of_its_oxygens_on_Si": 0.2, "share_of_its_oxygens_on_Hf": 0.84}}, "Si_O_Si_bridges": 44, "oxygens_on_one_Si": 8, "O_O_bonds": 0}, "structure_from_the_learned_potentials": {"cell_angstrom": [10.5, 10.5, 29.0], "elements": "O O O O O O O O Si O Si O O O Si O Si O O Si O Si O O Si Si Si O O O Si O O O Si O Si O O O Si O O O O O O O O Si Si Si Si O Si O O O O Si O O Si O Si O Si O O O Si Si Hf O O Hf Hf O O O O Hf O O O O O Hf O Hf O O O O Hf O O Hf O Hf O Hf O O O O O O Hf O O O O Hf Hf Hf O Hf O O Hf O O O Hf O Hf O O O Hf Hf O O Hf O Hf O O O Hf O Hf O O O Tb Tb O Tb O O O Tb Ca Ca Tb O O O O Tb O", "tags": "0010101011011011001010000001111001010101011010001010001011110011101010112121222212122121111211212112121222112222121121221121221221221121111212111111111111111111111", "positions_angstrom": [[5.346, 7.885, 5.441], [6.791, 5.822, 5.842], [8.836, 10.063, 10.141], [0.037, 2.566, 6.657], [6.174, 6.403, 11.904], [3.437, 4.273, 8.076], [8.668, 5.715, 12.168], [1.665, 0.792, 5.689], [3.588, 9.089, 11.124], [7.353, 1.758, 10.339], [1.586, 2.216, 6.451], [7.344, 5.118, 9.895], [10.182, 7.852, 10.878], [2.336, 8.826, 7.188], [8.36, 0.922, 9.34], [1.588, 3.265, 9.77], [7.77, 0.373, 6.29], [4.191, 5.452, 5.818], [6.693, 3.824, 12.032], [1.474, 7.513, 7.664], [2.858, 2.616, 12.382], [8.383, 5.905, 6.111], [7.542, 0.557, 7.885], [5.347, 9.317, 7.638], [9.937, 8.491, 5.901], [5.214, 8.133, 8.752], [2.143, 9.734, 5.826], [10.406, 2.939, 11.703], [4.984, 8.763, 11.994], [3.928, 8.546, 9.636], [9.196, 9.033, 11.353], [5.153, 6.782, 7.837], [8.458, 3.424, 7.977], [6.173, 0.58, 16.33], [2.932, 2.97, 8.891], [3.292, 0.174, 11.255], [5.375, 6.476, 6.24], [7.726, 8.596, 11.947], [8.534, 5.994, 7.736], [2.254, 8.289, 11.552], [9.028, 3.075, 6.479], [9.342, 10.283, 14.925], [9.876, 4.524, 9.67], [8.937, 9.77, 5.991], [1.374, 5.812, 11.512], [9.098, 7.178, 5.365], [3.725, 9.862, 5.385], [1.899, 6.135, 6.884], [10.035, 9.727, 12.624], [8.52, 4.809, 8.847], [6.322, 7.97, 11.444], [2.922, 4.879, 6.645], [5.168, 9.394, 6.009], [10.449, 7.977, 7.356], [10.137, 8.98, 14.255], [0.84, 8.941, 5.122], [6.418, 8.044, 9.822], [9.783, 1.776, 9.385], [9.297, 7.608, 14.053], [0.015, 3.08, 10.087], [6.382, 10.398, 5.576], [2.355, 1.893, 7.838], [1.212, 7.238, 10.81], [4.012, 2.379, 9.925], [6.812, 2.196, 11.813], [8.192, 1.866, 5.782], [3.769, 1.739, 11.418], [2.261, 3.598, 5.853], [1.59, 7.192, 9.233], [8.988, 4.465, 5.627], [9.053, 5.982, 13.793], [7.288, 5.252, 11.505], [3.96, 2.384, 23.453], [9.514, 9.538, 18.051], [2.671, 4.137, 23.823], [5.523, 7.772, 18.187], [1.295, 4.136, 22.353], [0.172, 9.386, 22.056], [7.952, 5.879, 21.862], [7.947, 9.381, 21.862], [4.058, 0.668, 20.012], [3.957, 9.384, 23.453], [6.815, 4.087, 20.161], [5.426, 5.885, 22.055], [5.111, 7.634, 23.874], [9.322, 0.622, 20.09], [2.698, 9.384, 21.87], [1.33, 4.309, 12.844], [9.514, 5.845, 18.018], [2.822, 2.66, 14.913], [10.476, 5.225, 13.964], [7.916, 7.633, 23.814], [6.759, 0.607, 20.138], [3.34, 0.692, 15.02], [1.294, 7.637, 22.354], [1.569, 7.659, 20.208], [2.666, 0.634, 23.824], [8.137, 9.29, 19.791], [4.39, 2.336, 18.164], [3.962, 5.884, 23.451], [1.574, 0.484, 20.319], [6.546, 4.135, 22.348], [4.056, 7.494, 19.543], [10.357, 7.637, 23.878], [5.113, 4.134, 23.875], [2.668, 7.637, 23.826], [4.09, 4.387, 19.552], [1.605, 4.172, 20.159], [9.205, 9.384, 23.445], [2.702, 5.888, 21.869], [0.175, 2.386, 22.057], [5.421, 9.386, 22.058], [6.604, 5.96, 18.279], [9.207, 2.385, 23.446], [5.522, 0.693, 18.466], [2.979, 9.408, 19.734], [5.108, 0.635, 23.877], [3.015, 2.451, 19.724], [7.915, 0.637, 23.81], [10.355, 0.635, 23.874], [2.761, 5.915, 19.808], [1.82, 6.007, 17.997], [7.918, 4.137, 23.823], [1.657, 9.509, 18.157], [6.538, 0.636, 22.345], [7.949, 2.393, 21.862], [0.332, 0.562, 18.735], [0.178, 5.887, 22.062], [10.36, 4.133, 23.876], [6.931, 9.366, 18.102], [1.292, 0.636, 22.352], [9.207, 5.883, 23.448], [2.116, 3.69, 16.45], [0.915, 2.581, 14.139], [6.541, 7.636, 22.344], [6.719, 7.76, 20.181], [5.644, 4.032, 18.289], [4.839, 2.824, 14.551], [9.245, 7.601, 19.932], [2.7, 2.382, 21.871], [8.197, 5.813, 19.611], [5.423, 2.386, 22.057], [8.221, 2.374, 19.746], [6.954, 2.382, 18.153], [2.847, 4.74, 14.085], [4.352, 7.469, 16.545], [0.21, 7.627, 18.351], [5.41, 0.882, 14.398], [7.644, 1.597, 13.059], [9.866, 1.442, 13.29], [9.546, 1.896, 17.772], [7.831, 5.424, 14.618], [9.329, 4.002, 19.727], [0.401, 4.02, 18.062], [2.903, 9.347, 16.188], [5.793, 4.791, 14.481], [3.052, 5.653, 16.156], [5.313, 1.551, 12.01], [4.918, 4.711, 16.578], [1.042, 8.756, 14.946], [4.331, 9.581, 18.118], [8.264, 0.333, 16.755], [1.584, 2.128, 18.424]]}, "structure_after_r2SCAN": {"cell_angstrom": [10.5, 10.5, 29.0], "elements": "O O O O O O O O Si O Si O O O Si O Si O O Si O Si O O Si Si Si O O O Si O O O Si O Si O O O Si O O O O O O O O Si Si Si Si O Si O O O O Si O O Si O Si O Si O O O Si Si Hf O O Hf Hf O O O O Hf O O O O O Hf O Hf O O O O Hf O O Hf O Hf O Hf O O O O O O Hf O O O O Hf Hf Hf O Hf O O Hf O O O Hf O Hf O O O Hf Hf O O Hf O Hf O O O Hf O Hf O O O Tb Tb O Tb O O O Tb Ca Ca Tb O O O O Tb O", "tags": "0010101011011011001010000001111001010101011010001010001011110011101010112121222212122121111211212112121222112222121121221121221221221121111212111111111111111111111", "positions_angstrom": [[5.346, 7.885, 5.441], [6.791, 5.822, 5.842], [8.837, 10.038, 10.147], [0.037, 2.566, 6.657], [6.135, 6.356, 11.856], [3.437, 4.273, 8.076], [8.626, 5.612, 12.138], [1.665, 0.792, 5.689], [3.554, 9.019, 11.102], [7.374, 1.755, 10.3], [1.586, 2.216, 6.451], [7.321, 5.079, 9.872], [10.144, 7.762, 10.803], [2.336, 8.826, 7.188], [8.375, 0.898, 9.332], [1.581, 3.259, 9.757], [7.77, 0.373, 6.29], [4.191, 5.452, 5.818], [6.617, 3.756, 11.986], [1.474, 7.513, 7.664], [2.83, 2.517, 12.279], [8.383, 5.905, 6.111], [7.542, 0.557, 7.885], [5.347, 9.317, 7.638], [9.937, 8.491, 5.901], [5.214, 8.133, 8.752], [2.143, 9.734, 5.826], [10.364, 2.856, 11.655], [4.959, 8.721, 11.981], [3.91, 8.474, 9.622], [9.177, 8.944, 11.313], [5.153, 6.782, 7.837], [8.458, 3.424, 7.977], [5.984, 0.238, 16.174], [2.932, 2.97, 8.891], [3.267, 0.104, 11.175], [5.375, 6.476, 6.24], [7.707, 8.539, 11.929], [8.534, 5.994, 7.736], [2.224, 8.223, 11.541], [9.028, 3.075, 6.479], [9.29, 10.127, 14.858], [9.875, 4.503, 9.66], [8.937, 9.77, 5.991], [1.348, 5.742, 11.49], [9.098, 7.178, 5.365], [3.725, 9.862, 5.385], [1.899, 6.135, 6.884], [10.031, 9.575, 12.589], [8.52, 4.809, 8.847], [6.3, 7.924, 11.429], [2.922, 4.879, 6.645], [5.168, 9.394, 6.009], [10.449, 7.977, 7.356], [10.071, 8.817, 14.21], [0.84, 8.941, 5.122], [6.418, 8.047, 9.811], [9.8, 1.739, 9.325], [9.187, 7.47, 14.018], [0.005, 3.045, 10.057], [6.382, 10.398, 5.576], [2.355, 1.893, 7.838], [1.186, 7.165, 10.792], [4.026, 2.341, 9.871], [6.79, 2.131, 11.775], [8.192, 1.866, 5.782], [3.77, 1.66, 11.341], [2.261, 3.598, 5.853], [1.591, 7.161, 9.22], [8.988, 4.465, 5.627], [9.001, 5.836, 13.768], [7.235, 5.185, 11.485], [3.829, 2.072, 23.306], [9.376, 9.274, 17.902], [2.54, 3.825, 23.676], [5.433, 7.476, 18.068], [1.163, 3.824, 22.206], [0.041, 9.074, 21.909], [7.821, 5.567, 21.715], [7.815, 9.069, 21.714], [3.924, 0.366, 19.872], [3.825, 9.072, 23.306], [6.677, 3.757, 19.997], [5.294, 5.573, 21.908], [4.98, 7.322, 23.727], [9.205, 0.325, 19.958], [2.567, 9.072, 21.723], [1.3, 4.194, 12.803], [9.353, 5.543, 17.879], [2.805, 2.458, 14.838], [10.446, 5.118, 13.923], [7.785, 7.32, 23.667], [6.638, 0.309, 20.002], [3.221, 0.469, 14.868], [1.162, 7.325, 22.208], [1.442, 7.359, 20.058], [2.534, 0.322, 23.677], [8.019, 9.002, 19.654], [4.267, 2.03, 18.025], [3.831, 5.572, 23.304], [1.442, 0.168, 20.169], [6.414, 3.823, 22.201], [3.927, 7.161, 19.374], [10.226, 7.324, 23.731], [4.981, 3.822, 23.728], [2.537, 7.325, 23.679], [3.955, 4.091, 19.392], [1.475, 3.856, 19.998], [9.074, 9.072, 23.298], [2.571, 5.576, 21.722], [0.043, 2.074, 21.91], [5.29, 9.074, 21.911], [6.469, 5.644, 18.142], [9.076, 2.073, 23.299], [5.379, 0.38, 18.356], [2.844, 9.088, 19.604], [4.977, 0.323, 23.73], [2.884, 2.153, 19.578], [7.784, 0.325, 23.663], [10.224, 0.323, 23.727], [2.627, 5.613, 19.675], [1.673, 5.72, 17.873], [7.787, 3.825, 23.676], [1.544, 9.214, 18.012], [6.407, 0.324, 22.198], [7.818, 2.081, 21.715], [0.216, 0.266, 18.597], [0.046, 5.575, 21.914], [10.228, 3.821, 23.729], [6.805, 9.089, 17.966], [1.16, 0.324, 22.206], [9.075, 5.571, 23.301], [2.046, 3.44, 16.352], [0.9, 2.451, 14.046], [6.41, 7.324, 22.197], [6.591, 7.466, 20.019], [5.517, 3.711, 18.164], [4.822, 2.554, 14.422], [9.116, 7.31, 19.789], [2.569, 2.07, 21.724], [8.065, 5.516, 19.468], [5.291, 2.074, 21.91], [8.106, 2.08, 19.613], [6.841, 2.034, 17.979], [2.845, 4.549, 14.0], [4.306, 7.207, 16.387], [0.075, 7.339, 18.199], [5.286, 0.56, 14.236], [7.63, 1.518, 12.997], [9.839, 1.294, 13.238], [9.429, 1.658, 17.694], [7.78, 5.234, 14.563], [9.196, 3.718, 19.63], [0.271, 3.726, 17.949], [2.838, 9.117, 16.095], [5.73, 4.549, 14.449], [2.936, 5.451, 16.059], [5.31, 1.44, 11.897], [4.781, 4.418, 16.462], [0.98, 8.544, 14.866], [4.208, 9.262, 18.011], [8.099, 0.133, 16.666], [1.487, 1.8, 18.258]]}, "notes_on_the_results": {"known_limit": "Where our DFT code holds a lanthanide's 4f shell in the core, it uses pslibrary's PAW files with an added f projector. That projector was set by agreement with VASP, so a repeat in VASP isn't wholly independent. "}, "run_times": ["melt and quench of 2 cells with the learned potential PET-MAD, 64 runs (163 atoms): 2,043 to 5,479 s each on 4 vCPUs (AMD EPYC, Intel Xeon).", "r²SCAN relaxation in our DFT code, 127 runs (163 atoms): 131 to 1,026 s each on 16 vCPUs (AMD EPYC, Intel Xeon).", "HSE06 single point in our DFT code, 4 runs (163 atoms): 568 to 912 s each on 16 vCPUs (AMD EPYC, Intel Xeon)."]}